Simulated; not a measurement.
{"formula": "BaMg2Ag", "space_group": "Cmcm", "property": "Bader charges", "method": {"name": "r²SCAN, with Bader's analysis of the density", "program": "our DFT code", "known_error": "In our tests on over 100 crystals, our DFT code's and VASP's mean charges of an element differed by 0.01 e in the median, and by about 0.3 e at most, in perchlorates, where our DFT code's match a calculation with all the electrons."}, "notes": ["A Bader charge is not an oxidation state: in a salt it's usually smaller, and in an alloy it also counts how the atoms share the space.", "Our own script averages the atoms' charges, and gives any maximum of the density on a bond between two like atoms of a non-metal or metalloid to those atoms.", "Electrons between the atoms, as in an electride, count as an atom's unless the density has a maximum there."], "values": {"mean_charges_e": {"Ba": 1.07, "Mg": 0.78, "Ag": -2.63}, "mean_basin_volumes_Å3": {"Ba": 32.5, "Mg": 18.7, "Ag": 48.0}}, "structure": {"cell": {"a": 4.65, "b": 11.877, "c": 8.538}, "sites": [["Ba", "4c", 0, 0.0494, 0.25], ["Mg", "8f", 0, 0.3305, 0.0604], ["Ag", "4c", 0, 0.7723, 0.25]], "relaxed_in": "r²SCAN", "starting_structure": "a calculated one from the Alexandria database"}, "ground_state": {"method": "r²SCAN", "program": "our DFT code", "energy_above_hull_meV_per_atom": 0, "magnetic_order": "none"}, "run_times": {"this_property": ["Our DFT code, r²SCAN single point with Bader charges (8 atoms, 432 k-points): 29 s on 4 vCPUs (AMD EPYC)."]}}